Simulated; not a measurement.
{"formula": "RbCuZrS3", "space_group": "Cmcm", "property": "an insulator's optical gap, which is its quasiparticle gap less the exciton's binding", "method": {"name": "G₀W₀ with the Bethe–Salpeter equation, starting from the crystal as relaxed in r²SCAN", "program": "dft", "as_run": ["Optical gap by G₀W₀ and the Bethe–Salpeter equation, in the DFT code, from r²SCAN's states on its structure from r²SCAN. Spin–orbit coupling, phonons and the ions' screening are left out."], "by_quantity": ["optical gap: G₀W₀ and the Bethe–Salpeter equation, for the lowest exciton, which may be dark or indirect"], "in_general": "The lowest singlet exciton's binding energy is taken off G₀W₀'s gap from r²SCAN. Spin–orbit coupling, phonons and the ions' screening are left out. The result missed 45 measured optical gaps above 3 eV by 0.4 eV on average, against HSE06's 0.8. It averaged 0.3 eV too low above 5 eV. Those tests extrapolated the basis, where this calculation takes the DFT code's correction for it, and their errors needn't hold where compact d or f levels form a band edge. The DFT code calculates the quasiparticle levels and solves the equation. Our own scripts extrapolate both in k-points, apply the DFT code's correction for the incomplete basis, subtract the binding from the gap, and use the Wannier–Mott formula for an exciton that is too wide.", "caveats": ["No parameter was fitted to measurement, but r²SCAN is G₀W₀'s usual start here because it came nearest to measured gaps in tests, which may have included this crystal."]}, "notes": ["Optical gap by G₀W₀ and the Bethe–Salpeter equation, in the DFT code, from r²SCAN's states on its structure from r²SCAN. Spin–orbit coupling, phonons and the ions' screening are left out."], "caution": "Some of these results are doubtful; see the notes after them.", "structure": {"cell": {"a": 3.767, "b": 14.742, "c": 9.83}, "sites": [["Rb", "4c", 0, 0.2571, 0.25], ["Cu", "4c", 0, 0.5345, 0.25], ["Zr", "4a", 0, 0, 0], ["S", "4c", 0, 0.9416, 0.25], ["S", "8f", 0, 0.3841, 0.553]], "relaxed_in": "r²SCAN", "starting_structure": "a calculated one from the Alexandria database"}, "values": {"optical_gap_by_G₀W₀_and_the_Bethe–Salpeter_equation_in_eV": 1.47, "energy_of_the_lowest_direct_exciton_by_G₀W₀_and_the_Bethe–Salpeter_equation_in_eV": 1.47, "excess_of_the_least_direct_gap_over_the_band_gap_by_G₀W₀_before_the_exciton_in_eV": 0, "binding_energy_of_the_exciton_that_the_optical_gap_counts_in_eV": 0.25, "band_gap_by_G₀W₀_before_the_exciton_in_eV": 1.72, "is_found_to_have_a_dark_or_weak_lowest_exciton_with_no_bright_line_within_0.4_eV_(counted_as_no_if_its_brightness_isn't_calculated)": false}, "notes_on_the_results": {"notes": ["Band gap by G₀W₀: 1.72 eV, direct, at Γ. Other k-points, in another valley or along a flat band, lie so near an edge in energy that whether the gap is direct is too close to tell. Taken at face value, the valence band is 0.04 eV lower at the zone-boundary point k = (0, 1, 0) than at Γ, and the conduction band is about as high at the zone-boundary point k = (0, 1, 0) as at Γ. Here k is in the reciprocal axes of the conventional cell.", "On r²SCAN's bands, all moved by one shift, the equation binds the lowest singlet exciton by 0.25 eV below the least direct gap, with an electronic permittivity of 6.45 in the random-phase approximation, after numerical corrections to the 0.30 and 0.27 eV that meshes of 81 and 144 k-points give. G₀W₀'s own levels, by a run on a coarse mesh, hardly change that.", "The lowest singlet is bright.", "Optical gap: 1.47 eV, with a numerical error of about 0.25 eV. That error's share from the basis isn't measured for this crystal, but is taken as 40% of G₀W₀'s correction for it, and at least 0.25 eV.", "The compact d levels of Cu converge very slowly with the basis in GW, so where they form a band edge, the gap rests on the DFT code's correction for that basis, and may be off by a few tenths of an eV."], "on_the_method": {"caveats": ["The compact d levels of Cu converge very slowly with the basis in GW, so where they form a band edge, the gap rests on the DFT code's correction for that basis, and may be off by a few tenths of an eV."], "uncertainty_of_the_calculation": {"optical gap": "0.25 eV"}}}, "run_times": {"this_calculation": ["G₀W₀@r²SCAN quasiparticle energies with their ground state, 2 runs (12 atoms, 678 bands, 100 eV screening cutoff): 38 s (24 k-points) and 70 s (60 k-points) on 16 vCPUs (Intel Xeon).", "G₀W₀@r²SCAN quasiparticle energies without the basis correction, with their ground state (12 atoms, 60 k-points, 678 bands, 100 eV screening cutoff): 2.6 min on 16 vCPUs (Intel Xeon).", "G₀W₀@r²SCAN quasiparticle energies with the basis correction, with their ground state (12 atoms, 60 k-points, 403 bands, 100 eV screening cutoff): 1.9 min on 16 vCPUs (Intel Xeon).", "r²SCAN single point with band energies, 2 runs (12 atoms): 8 s (120 k-points, bands at 19 k-points) and 9 s (144 k-points, bands at 20 k-points) on 4 vCPUs (AMD EPYC).", "r²SCAN single point with band energies (12 atoms, 144 k-points, bands at 53 k-points): 7 s on 16 vCPUs (AMD EPYC).", "r²SCAN DFPT permittivity and Born charges with their ground state (12 atoms, 180 k-points, 384-point k-mesh for the field's response in a reduced basis, 480-point k-mesh for the sum of the electric susceptibility): 2.9 min on 16 vCPUs (AMD EPYC).", "BSE@r²SCAN singlet and triplet excitons with their ground state and RPA screening, 5 runs (12 atoms): from 18 s (24 k-points, 6 valence and 4 conduction bands, 219 empty bands in the screening, 50 eV screening cutoff) to 4.1 min (144 k-points, 6 valence and 4 conduction bands, 219 empty bands in the screening, 50 eV screening cutoff) on 16 vCPUs (AMD EPYC), summing to 7.8 min.", "BSE@G₀W₀@r²SCAN singlet exciton with its quasiparticle energies and ground state (12 atoms, 81 k-points, 6 valence and 4 conduction bands, 620 empty bands in the screening, 100 eV screening cutoff): 15 min on 16 vCPUs (AMD EPYC).", "Together these used 8.6 vCPU-hours."]}}